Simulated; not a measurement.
{"formula": "Tb", "space_group": "P6_3/mmc", "property": "relaxed structure and ground state", "method": {"name": "PBEsol", "program": "our DFT code", "in_general": "The crystal is relaxed with density functional theory in our DFT code, a plane-wave PAW code, using PBEsol, a GGA functional, with spin. DFT starts from a learned potential's guess (PET-MAD or PET-OMat) where that lies near the starting structure, and from the starting structure too where the guess goes far. A few collinear magnetic orders are tried wherever a moment survives, and the relaxation keeps the starting symmetry unless such an order lowers it. All this is at 0 K, for perfectly ordered crystals, without zero-point energy, spin–orbit coupling, a Hubbard U or long-range dispersion forces.", "caveats": ["Holding 4f in the core can leave false steps in formation energy against La and Lu, which keep it in the valence. We haven't measured them in PBEsol. A frozen 4f shell overstates the lanthanides' contraction. In our r²SCAN tests against measured cells, insulators' volumes were typically 2% too large with Pr or Nd and 1 to 2% too small with Dy to Tm, against 0.5% too large with Y, La or Lu.", "Our PAW files hold the 4f electrons of Tb in the core, as those of a trivalent ion, so its 4f moments and levels are left out unless a method treats that shell by name."]}, "notes": ["Tb is calculated as trivalent, with its 4f electrons held in the core, so their moment and levels are left out. Its PAW file is pslibrary's, regenerated by Quantum ESPRESSO 7.5's atomic code with an added f projector that was set by agreement with VASP.", "Holding 4f in the core can leave false steps in formation energy against La and Lu, which keep it in the valence. We haven't measured them in PBEsol. A frozen 4f shell overstates the lanthanides' contraction. In our r²SCAN tests against measured cells, insulators' volumes were typically 2% too large with Pr or Nd and 1 to 2% too small with Dy to Tm, against 0.5% too large with Y, La or Lu."], "values": {"volume_Å3_per_atom": 30.47, "density_g_per_cm3": 8.66, "formation_energy_eV_per_atom": 0.0, "band_gap_eV": 0.0, "magnetic_order_without_4f_moments": "none"}, "structure": {"cell": {"a": 3.551, "c": 5.58}, "sites": [["Tb", "2c", "1/3", "2/3", 0.25]], "relaxed_in": "PBEsol", "starting_structure": "a measured one from the Crystallography Open Database", "before_relaxation": {"space_group": "P6_3/mmc", "cell": {"a": 3.601, "c": 5.694}, "sites": [["Tb", "2c", "1/3", "2/3", 0.25]]}}, "measured": ["Measured at an unlisted temperature: a = 3.601 Å and c = 5.694 Å (Spedding et al., Acta Crystallographica, 1956; COD 9010992). The relaxed volume is 4.7% smaller."], "notes_on_the_results": {"notes": ["Relaxed Tb: space group P6_3/mmc, 2 atoms in the primitive cell, 30.47 Å³ per atom, 8.66 g/cm³", "Neighbours: Tb has 12 Tb (6 at 3.46 and 6 at 3.55 Å) [anticuboctahedron].", "Formation energy: 0.000 eV per atom, from hcp Tb (space group P6_3/mmc).", "Magnetism: no moments. No lower state came from starting with parallel or opposed spins. Tb's 4f moment is left out, since its 4f electrons are held in the core.", "Band gap (PBEsol): none, so it is a metal. The density of states at the Fermi level, averaged over about 0.1 eV, is 1.76 per eV per atom."]}, "run_times": {"this_calculation": ["Our DFT code, PBEsol single point, 6 runs: from 2 s (2 atoms, 1,152 k-points, light settings) to 30 s (4 atoms, 576 k-points, spin-polarised, light settings) on 4 vCPUs (Intel Xeon), summing to 80 s.", "Our DFT code, PBEsol relaxation, 2 runs (2 atoms): 10 s (1,764 k-points, 5 steps) and 33 s (4,332 k-points, 7 steps) on 4 vCPUs (Intel Xeon).", "Our DFT code, PBEsol single point with band energies (2 atoms, 847 k-points, bands at 300 k-points): 5 s on 4 vCPUs (Intel Xeon).", "Together these used 8.5 vCPU-minutes."]}}